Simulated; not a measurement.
{"formula": "NaLiMnO3", "space_group": "C2/m", "property": "electric field gradients and quadrupole couplings", "method": {"name": "r²SCAN+U (U = 1.7 eV on Mn)", "program": "dft", "known_error": "In our tests on 74 crystals, none a known magnet or with a U, 83 quadrupole couplings lay typically 10% from the measured ones, but small ones can be far off, and in four salts with nearly degenerate d orbitals Fe's Mössbauer splittings were mostly 1.6 to 3 times too large."}, "notes": ["The gradients are for atoms at rest. Vzz is the tensor's principal value of largest size. A coupling is the size of eQVzz/h, for the isotope's tabulated quadrupole moment Q (Stone, IAEA, INDC(NDS)-0833, 2021). A site's number counts its element's sites in the structure's order.", "The gradients are those of the magnetic state, whose order, uneven filling of the orbitals or slight distortion can give a site a gradient or an asymmetry that the structure's symmetry forbids. Where it makes a site's atoms differ, the largest is given. An NQR line leaves out the hyperfine field of that order, which would split it.", "The remaining notes are on the crystal's structure and ground state.", "In our tests on oxides, the gap in r²SCAN with a U missed measured ones by 0.5 eV on average, and was about as often too wide as too narrow.", "r²SCAN+U can choose the wrong magnetic order, or give one to a crystal that really has none."], "caution": "Some of these results are doubtful; see the notes after them.", "structure": {"cell": {"a": 5.138, "b": 8.85, "c": 5.411, "beta": 113.06}, "sites": [["Na", "2a", 0, 0, 0], ["Na", "2d", 0, 0.5, 0.5], ["Li", "4g", 0, 0.3366, 0], ["Mn", "4h", 0, 0.1672, 0.5], ["O", "4i", 0.2169, 0, 0.7173], ["O", "8j", 0.2237, 0.1927, 0.2844]], "relaxed_in": "r²SCAN+U (U = 1.7 eV on Mn)", "starting_structure": "a calculated one from the Open Quantum Materials Database"}, "values": {"sites": {"Na1": {"Vzz_1e21_V_per_m2": 1.47, "asymmetry": 0.98, "isotope": "23Na", "quadrupole_coupling_size_MHz": 3.69, "highest_NQR_line_MHz": 2.12}, "Na2": {"Vzz_1e21_V_per_m2": 1.12, "asymmetry": 0.31, "Vzz_axis": "at 75° to its shortest bond (to O)", "isotope": "23Na", "quadrupole_coupling_size_MHz": 2.81, "highest_NQR_line_MHz": 1.43}, "Li": {"Vzz_1e21_V_per_m2": 0.25, "asymmetry": 0.39, "isotope": "7Li", "quadrupole_coupling_size_MHz": 0.243, "highest_NQR_line_MHz": 0.125}, "Mn": {"Vzz_1e21_V_per_m2": 1.79, "asymmetry": 0.16, "isotope": "55Mn", "quadrupole_coupling_size_MHz": 14.3, "highest_NQR_line_MHz": 4.27}, "O1": {"Vzz_1e21_V_per_m2": -7.47, "asymmetry": 0.4, "isotope": "17O", "quadrupole_coupling_size_MHz": 4.62, "highest_NQR_line_MHz": 1.35}, "O2": {"Vzz_1e21_V_per_m2": -7.28, "asymmetry": 0.6, "isotope": "17O", "quadrupole_coupling_size_MHz": 4.51, "highest_NQR_line_MHz": 1.27}}}, "ground_state": {"method": "r²SCAN+U", "program": "dft", "energy_above_hull_meV_per_atom": 58, "magnetic_order": "antiferromagnetic"}, "notes_on_the_results": {"notes": ["Where the asymmetry is near 1, Vzz's sign and axis say little."]}, "run_times": {"this_property": ["r²SCAN+U single point with electric field gradients (24 atoms, 225 k-points, spin-polarised): 31 s on 16 vCPUs (Intel Xeon)."]}}